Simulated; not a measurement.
{"formula": "Rh3Pd2Pt3", "space_group": "C2/m", "property": "magnetic ground state among collinear orders", "method": {"name": "r²SCAN", "program": "dft", "known_error": "On metals with no moment on V to Ni or in an f shell in our tests, it told rightly whether a magnet has a net moment or is an antiferromagnet in 4 of 7, gave moments to 7 of 18 that have no magnetic order, and made weak magnets' moments several times too large. Its competing phases and elements may have used any of our builds. Put on one zero, their energies agreed within 0.13 meV per atom in nine of ten, but about one magnetic run in fifty ended in another state."}, "notes": ["The moments are spins alone, and a site's is that within a sphere whose radius is about 0.4 of its atom's shortest bond.", "A label such as Rh1 counts that element's sites, in the structure's order.", "The values with spin–orbit coupling rest on a further run, with no atom moved and the spins started along c. All the others leave it out.", "The polarisation is averaged over about 0.1 eV.", "The magnetic orders were compared without spin–orbit coupling, which is strong on Rh, and can change which is lowest.", "r²SCAN can give a metal moments that are too large, or that the real one lacks, and can choose the wrong order."], "caution": "Some of these results are doubtful; see the notes after them.", "values": {"magnetic_order": "ferromagnetic", "kind_of_order_is_decided_in_this_method": true, "net_moment_μB_per_formula_unit": 3.98, "magnetisation_T": 0.4, "site_moments_μB": {"Rh1": 0.96, "Rh2": 0.71, "Pd": 0.34, "Pt1": 0.4, "Pt2": 0.33}, "spin_polarisation_at_fermi_level_percent": 12, "with_spin_orbit": {"sizes_of_spin_moments_μB": {"Rh": {"from": 0.21, "to": 0.37}, "Pd": 0.12, "Pt": 0.11}, "net_spin_moment_μB_per_formula_unit": 1.31}, "without_it_on_the_same_k_points": {"sizes_of_spin_moments_μB": {"Rh": {"from": 0.56, "to": 0.85}, "Pd": 0.29, "Pt": 0.3}, "net_spin_moment_μB_per_formula_unit": 3.34}, "list_of_orders": [{"order": "parallel spins", "energy_meV_per_magnetic_atom": 0}, {"order": "no moments", "energy_meV_per_magnetic_atom": 11.0}]}, "structure": {"cell": {"a": 5.502, "b": 10.997, "c": 4.761, "beta": 125.39}, "sites": [["Rh", "2a", 0, 0, 0], ["Rh", "4h", 0, 0.3784, 0.5], ["Pd", "4g", 0, 0.2491, 0], ["Pt", "2b", 0, 0.5, 0], ["Pt", "4h", 0, 0.1252, 0.5]], "relaxed_in": "r²SCAN", "starting_structure": "a calculated one from the Alexandria database"}, "ground_state": {"method": "r²SCAN", "program": "dft", "energy_above_hull_meV_per_atom": 41}, "notes_on_the_results": {"notes": ["By their coarse meshes of k-points, the list's energies can be several meV off.", "This is the lowest state found from 33 collinear starts. The list's distances and energies, per Rh, are from rougher runs with fewer k-points, on the structure relaxed from parallel spins. With the two compared states relaxed and with the full k-points, the best other state lies 10.6 meV per Rh higher."]}}